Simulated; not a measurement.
{"formula": "FeNiRh2", "space_group": "I-4m2", "property": "magnetocrystalline anisotropy and orbital moments", "method": {"name": "r²SCAN with spin–orbit coupling, in the projected form, by second variation, summed by tetrahedra", "program": "dft", "known_error": "On 20 ferromagnetic metals in our tests, given their measured structures and orders, it had the measured easy direction for 16 and the anisotropy constant within a factor of two for 10, but another order can reverse its sign. r²SCAN has no unique form for spins that can tilt. On 60 random magnets with small cells, in the DFT code but with smearing, older PAW data and coarser k-meshes, the spin–orbit part in its multicollinear form, which we trust less, differed from the projected form's by a median of 21%, and had the other sign for 6. In the projected form, second variation came within 10% of self-consistent runs for 56 of the 58 of those that had both."}, "notes": ["The anisotropy is for 0 K, and includes the dipolar energy. We haven't tested the orbital moments against measurements.", "An element's sites are numbered as they come in the structure.", "The remaining notes are on the crystal's structure and ground state.", "r²SCAN puts the magnetic metals Cr, Fe and Co too low in energy beside many of their compounds, so one that has been made can seem unstable, most of all where that element is among its competing phases.", "r²SCAN can give a metal moments that are too large, or that the real one lacks, and can choose the wrong order."], "caution": "The crystal's structure or ground state is in some doubt; see the notes after the results.", "structure": {"cell": {"a": 3.697, "c": 7.481}, "sites": [["Fe", "2a", 0, 0, 0], ["Ni", "2c", 0, 0.5, 0.25], ["Rh", "2b", 0, 0, 0.5], ["Rh", "2d", 0, 0.5, 0.75]], "relaxed_in": "r²SCAN", "starting_structure": "a calculated one from the Alexandria database"}, "values": {"anisotropy_constant_MJ_per_m3": -1.06, "anisotropy_energy_meV_per_magnetic_atom": -0.17, "easy_plane_at_right_angles_to": "c", "direction_is_clear_of_the_k_point_error": true, "field_that_turns_it_out_of_the_plane_T": 2.2, "spin_magnetisation_T": 1.22, "orbital_moments_μB": {"spins along c": {"Fe": 0.055, "Ni": 0.049, "Rh1": 0.05, "Rh2": 0.035}, "spins along a": {"Fe": 0.062, "Ni": 0.049, "Rh1": 0.045, "Rh2": 0.028}}}, "ground_state": {"method": "r²SCAN", "program": "dft", "energy_above_hull_meV_per_atom": 58, "magnetic_order": "ferromagnetic"}, "notes_on_the_results": {"notes": ["Spin–orbit coupling is added to the collinear state by second variation. In r²SCAN the spin moments within atomic spheres are Fe 3.29, Ni 0.88, Rh1 0.76, Rh2 0.66 μB. The magnetic atoms are taken to be those of Fe and Ni.", "The spins lie in the plane at right angles to c. Along c they cost 0.169 meV per magnetic atom more, so K = −1.06 MJ/m³, to within about 0.11 from the k-points and how they are summed.", "In meV per magnetic atom, the energy along a less that along c is made of −0.132 from spin–orbit coupling in second variation with smearing, −0.034 from removing the smearing and −0.004 from the dipolar fields between the atoms (without a sample's shape). Half the change in each element's spin–orbit energy is Fe −0.050, Ni +0.026, Rh −0.098. That splits what two elements cause together equally between them, and would add up to the first part if second order were exact.", "Orbital moments are means over a site's atoms, projected on orthogonalised (Löwdin) atomic orbitals, in second variation, and positive where parallel to the atom's spin.", "As a magnet it has no easy axis, and so no magnetic hardness.", "The dipolar part is summed over the spin density of the run without spin–orbit coupling. It leaves out each atom's field on itself, taking an atom to be all the points that lie nearest to it.", "In its projected form, r²SCAN sees the spin density only along the direction that is being tested, so a tilt of the spins away from that direction has no exchange field.", "The finest k-mesh has 23,328 points. The directions' energies are summed on it by tetrahedra, which have no smearing but converge more slowly with the k-mesh. The density, the spin and orbital moments and the elements' shares have a Gaussian smearing of 0.1 eV. The PAW data and the cutoff, of 561 eV, are the defaults of the DFT code.", "The remaining notes are on the crystal's structure and ground state.", "The ground state leaves out spin–orbit coupling, which is strong on Rh, and can change or remove the moments, and with them the order and any gap."]}, "run_times": {"this_property": ["r²SCAN single point (4 atoms, 864 k-points, spin-polarised): 18 s on 4 vCPUs (Intel Xeon).", "NumPy and SciPy, dipolar sum over the spin density: 1 s on 4 vCPUs (Intel Xeon).", "r²SCAN single point with force-theorem magnetic anisotropy, continued from the converged state, 2 runs (4 atoms, 864 k-points, spin-polarised): 2.0 min (6,912-point k-mesh for the non-self-consistent bands) and 4.8 min (23,328-point k-mesh for the non-self-consistent bands) on 4 vCPUs (Intel Xeon).", "Together these used 29 vCPU-minutes."]}}